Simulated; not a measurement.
{"formula": "BaHfAu2Ga2", "space_group": "P-6m2", "property": "Mössbauer parameters", "of": {"nucleus": "197Au"}, "method": {"name": "r²SCAN", "program": "dft", "known_error": "Those of linear gold(I) were 11 to 38% too small, and those of square-planar gold(III) up to 1.9 mm/s off, most of all where the measured one is near zero."}, "notes": ["Spin–orbit coupling is left out, which can move the gradients at and beside Hf and Au. In our tests it moved some heavy elements' by next to nothing, and Bi's in Bi₂Se₃ by over half.", "The line was fitted to shifts from −1.47 to +2.45 mm/s, so one outside that range may be further off."], "structure": {"cell": {"a": 4.476, "c": 7.895}, "sites": [["Ba", "1a", 0, 0, 0], ["Hf", "1b", 0, 0, 0.5], ["Au", "2h", "1/3", "2/3", 0.3103], ["Ga", "2i", "2/3", "1/3", 0.3239]], "relaxed_in": "r²SCAN", "starting_structure": "a calculated one, made by putting other elements into a structure from the Materials Project or the Crystallography Open Database and relaxing it with the learned potential PET-OMat"}, "values": {"sites": {"Au": {"isomer_shift_mm_per_s": null, "quadrupole_splitting_mm_per_s": 3.72, "Vzz_1e21_V_per_m2": 35.0, "asymmetry": 0, "Vzz_axis": "along c"}}}, "ground_state": {"method": "r²SCAN", "program": "dft", "energy_above_hull_meV_per_atom": 0, "magnetic_order": "none"}, "notes_on_the_results": {"notes": ["The parameters are for atoms at rest. Velocities are for the γ ray of 77.3 keV. The splitting has the sign of eQVzz, for the ground level's tabulated quadrupole moment Q of +547 mb (Stone, IAEA, INDC(NDS)-0833, 2021).", "At Au the isomer shift comes out as +4.24 mm/s.", "By Löwdin's projections in the DFT code, Au's d orbitals hold 9.54 electrons, and dxy + dx²−y² − (dxz + dyz)/2 − dz² is −0.07, with z along the axis of Vzz. These counts move charge from anions to cations, so they compare only between sites with like neighbours, and to about 0.03 electron. A positive imbalance makes Vzz more positive, but uneven p orbitals, which aren't counted, often outweigh it.", "The isomer shift is against a source in Pt, from the density at the nucleus by a straight line that is fitted to the measured shifts of 12 sites. It misses those by nearly a fifth of their range, so the shift isn't given as a value."]}, "run_times": {"this_property": ["r²SCAN single point with electric field gradients (6 atoms, 3,564 k-points): 61 s on 4 vCPUs (Intel Xeon).", "r²SCAN single point with electric field gradients on a coarser k-mesh as a check (6 atoms, 1,568 k-points): 42 s on 4 vCPUs (Intel Xeon).", "r²SCAN single point (6 atoms, 847 k-points): 29 s on 4 vCPUs (AMD EPYC).", "Together these used 8.8 vCPU-minutes."]}}